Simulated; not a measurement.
{"formula": "K3BiO3", "space_group": "I-43m", "property": "spin–orbit splittings at the band edges", "method": {"name": "r²SCAN with spin–orbit coupling", "program": "dft", "known_error": "In our tests on 11 semiconductors with no atom heavier than tellurium, r²SCAN's split-off energies were typically 5% under the measured ones (in Carrier and Wei, arXiv:cond-mat/0403409), while its gaps are usually too narrow, and its spin splittings have had only one test against measurement (Sakano et al., arXiv:1205.3005)."}, "notes": ["The bands, and so the gap, were made self-consistent with spin–orbit coupling, with no atom moved.", "The remaining notes are on the crystal's structure and ground state.", "With spin–orbit coupling a gap in r²SCAN is usually too narrow, so it needn't be nearer the real one than the gap without."], "caution": "The crystal's structure or ground state is in some doubt; see the notes after the results.", "values": {"r²SCAN_gap_without_the_coupling_eV": 3.36, "r²SCAN_gap_with_the_coupling_eV": 3.21, "valence_top_at": "Γ", "conduction_bottom_at": "P", "valence_spin_splitting_meV": 0, "valence_spin_splitting_coefficient_α_eV_Å": "under 0.05", "conduction_spin_splitting_meV": 0}, "structure": {"cell": {"a": 10.69}, "sites": [["K", "24g", 0.1217, 0.1217, 0.3944], ["Bi", "8c", 0.3522, 0.3522, 0.3522], ["O", "24g", 0.1321, 0.1321, 0.6592]], "relaxed_in": "r²SCAN", "starting_structure": "a calculated one from the Materials Project"}, "ground_state": {"method": "r²SCAN", "program": "dft", "energy_above_hull_meV_per_atom": 0, "magnetic_order": "none"}, "notes_on_the_results": {"notes": ["Without the coupling, the valence edge at N has three levels within 56 meV. With it, the second pair of levels there lies 47 meV lower than the first, and the third 56 meV lower. The closest fit to one threefold level has a split-off energy of under 1 meV. That doesn't count as a value, since unrelated levels can fit so small an energy by chance.", "Without the coupling, the conduction edge at P is a threefold level. With it, the second pair of levels there lies 182 meV higher than the first, and the third 182 meV higher. The closest fit to one threefold level has a split-off energy of 182 meV. That doesn't count as a value, since without the coupling another level lies 758 meV higher, and the coupling here may be strong enough to mingle the two.", "Spins at the valence edge: the band's two branches lie within 1 meV of each other. Near Γ they have no splitting that is linear in k, or one with a coefficient under 0.05 eV Å.", "Spins at the conduction edge: the band's two branches lie within 1 meV of each other. The edge is a valley away from the k-points at which time reversal makes them meet, so it has no linear coefficient. Of such points the band comes nearest to the edge at N, 91 meV higher, near which its branches part by 2αk, with α of 0.06 eV Å along [1 1 0], under 0.05 along [1 −1 0], and next to nothing at right angles to both.", "The remaining notes are on the crystal's structure and ground state.", "Learned potentials relaxed some other structures of this formula and put them higher, and DFT didn't calculate them, so one may still be lower.", "Without spin–orbit coupling, a wide gap in r²SCAN of an oxide of Bi is typically within about 10% of the measured edge of absorption."]}, "run_times": {"this_property": ["r²SCAN+SOC single point with band energies (28 atoms, 3×3×3 k-mesh, with a search for the band edges over many further k-points): 85 s on 16 vCPUs (AMD EPYC)."]}}